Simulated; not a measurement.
{"formula": "Ba2B6O9(OH)4", "space_group": "P2_1", "property": "the gap in a hybrid made for molecules, with unscreened exchange at long range", "method": {"name": "a long-range corrected hybrid, starting from the crystal as relaxed in r²SCAN", "program": "dft", "settings": {"hybrid": "CAM-B3LYP"}, "run_in": "CAM-B3LYP", "as_run": ["The DFT code calculated the crystal as relaxed in r²SCAN, with no atom moved, in CAM-B3LYP, which has 19% exact exchange at short range and 65% at long range, with parameters fitted to molecules."], "in_general": "CAM-B3LYP (Yanai et al., 2004) and LC-ωPBE (Vydrov and Scuseria, 2006) lack a crystal's screening. Spin–orbit coupling and zero-point motion are left out. Allowing for those, in our tests CAM-B3LYP's gaps were 1 to 3 eV too wide in semiconductors and main-group oxides, and LC-ωPBE's 4 to 5, reaching 5 and 7 with partly filled d shells. CAM-B3LYP was within about 1 eV in alkali halides and alkaline-earth fluorides. The DFT code gives the levels and the moments. Our own scripts find the band edges, taking levels between the k-mesh's points from a like hybrid of shorter range."}, "notes": ["The DFT code calculated the crystal as relaxed in r²SCAN, with no atom moved, in CAM-B3LYP, which has 19% exact exchange at short range and 65% at long range, with parameters fitted to molecules."], "structure": {"cell": {"a": 6.837, "b": 8.721, "c": 8.474, "beta": 100.68}, "sites": [["Ba", "2a", 0.1952, 0, 0.2822], ["Ba", "2a", 0.2458, 0.1397, 0.7638], ["H", "2a", 0.184, 0.8017, 0.6051], ["H", "2a", 0.3228, 0.5477, 0.7381], ["H", "2a", 0.3789, 0.8387, 0.0062], ["H", "2a", 0.4416, 0.2692, 0.2095], ["B", "2a", 0.0721, 0.3544, 0.0574], ["B", "2a", 0.0955, 0.3638, 0.3667], ["B", "2a", 0.1403, 0.6344, 0.0527], ["B", "2a", 0.355, 0.5699, 0.4089], ["B", "2a", 0.367, 0.463, 0.9636], ["B", "2a", 0.4577, 0.2935, 0.4526], ["O", "2a", 0.0083, 0.5158, 0.0344], ["O", "2a", 0.0375, 0.2944, 0.2075], ["O", "2a", 0.063, 0.7747, 0.0794], ["O", "2a", 0.0823, 0.8736, 0.5573], ["O", "2a", 0.162, 0.5273, 0.3614], ["O", "2a", 0.2507, 0.2705, 0.4657], ["O", "2a", 0.2669, 0.465, 0.7924], ["O", "2a", 0.2802, 0.337, 0.039], ["O", "2a", 0.3351, 0.6137, 0.0411], ["O", "2a", 0.4087, 0.7232, 0.4078], ["O", "2a", 0.4171, 0.9459, 0.0173], ["O", "2a", 0.4879, 0.721, 0.6908], ["O", "2a", 0.4973, 0.962, 0.5481]], "relaxed_in": "r²SCAN", "starting_structure": "a measured one from the Crystallography Open Database"}, "values": {"band_gap_by_CAM-B3LYP_in_eV": 10.44}, "notes_on_the_results": {"notes": ["Band gap (CAM-B3LYP): 10.44 eV, direct, at Γ. r²SCAN's own gap is 6.06 eV, and direct."]}, "run_times": {"this_calculation": ["CAM-B3LYP single point (50 atoms, 12 k-points): 10 min on 16 vCPUs (Intel Xeon).", "The DFT code, double-range-separated hybrid single point with band energies (50 atoms, 12 k-points, bands at 7 k-points): 3.5 min on 16 vCPUs (AMD EPYC).", "Together these used 3.6 vCPU-hours."]}}